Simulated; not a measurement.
{"formula": "KAcW2O8", "space_group": "C2/m", "property": "electric field gradients and quadrupole couplings", "method": {"name": "r²SCAN", "program": "dft", "known_error": "In our tests on 74 crystals, 83 quadrupole couplings of various elements lay typically 10% from the measured ones, and within 25% four times in five, though small ones can be far off."}, "notes": ["The gradients are for atoms at rest. Vzz is the tensor's principal value of largest size. A coupling is the size of eQVzz/h, for the isotope's tabulated quadrupole moment Q (Stone, IAEA, INDC(NDS)-0833, 2021). A site's number counts its element's sites in the structure's order.", "Spin–orbit coupling is left out, which can move the gradients at and beside W. In our tests it moved some heavy elements' by next to nothing, and Bi's in Bi₂Se₃ by over half.", "The remaining notes are on the crystal's structure and ground state.", "In a wide-gap oxide of Ti, V, Nb, Ta, Mo or W, the gap in r²SCAN is typically 0 to 15% below the measured edge of absorption, by our tests."], "caution": "Some of these results are doubtful; see the notes after them.", "structure": {"cell": {"a": 10.57, "b": 11.166, "c": 7.696, "beta": 127.11}, "sites": [["K", "4i", 0.1949, 0, 0.5293], ["Ac", "4g", 0, 0.1997, 0], ["W", "4h", 0, 0.3392, 0.5], ["W", "4i", 0.2983, 0, 0.0579], ["O", "4i", 0.0807, 0, 0.8993], ["O", "4i", 0.4873, 0, 0.6592], ["O", "8j", 0.0473, 0.2415, 0.3652], ["O", "8j", 0.1756, 0.3777, 0.066], ["O", "8j", 0.2134, 0.3777, 0.7342]], "relaxed_in": "r²SCAN", "starting_structure": "a guess, made by putting other elements into another crystal's structure, and relaxing or resizing it with learned potentials"}, "values": {"sites": {"K": {"Vzz_1e21_V_per_m2": -1.55, "asymmetry": 0.01, "Vzz_axis": "towards a neighbouring O", "isotope": "39K", "quadrupole_coupling_size_MHz": 2.27, "highest_NQR_line_MHz": 1.13}, "Ac": {"Vzz_1e21_V_per_m2": 9.26, "asymmetry": 0.22}, "W1": {"Vzz_1e21_V_per_m2": -23.8, "asymmetry": 0.69}, "W2": {"Vzz_1e21_V_per_m2": -12.6, "asymmetry": 0.66}, "O1": {"Vzz_1e21_V_per_m2": -2.6, "asymmetry": 0.88, "isotope": "17O", "quadrupole_coupling_size_MHz": 1.61, "highest_NQR_line_MHz": 0.434}, "O2": {"Vzz_1e21_V_per_m2": -3.42, "asymmetry": 0.12, "isotope": "17O", "quadrupole_coupling_size_MHz": 2.12, "highest_NQR_line_MHz": 0.633}, "O3": {"Vzz_1e21_V_per_m2": -0.57, "asymmetry": 0.25, "isotope": "17O", "quadrupole_coupling_size_MHz": 0.355, "highest_NQR_line_MHz": 0.105}, "O4": {"Vzz_1e21_V_per_m2": -1.24, "asymmetry": 0.83, "isotope": "17O", "quadrupole_coupling_size_MHz": 0.77, "highest_NQR_line_MHz": 0.209}, "O5": {"Vzz_1e21_V_per_m2": -2.93, "asymmetry": 0.83, "isotope": "17O", "quadrupole_coupling_size_MHz": 1.81, "highest_NQR_line_MHz": 0.493}}}, "ground_state": {"method": "r²SCAN", "program": "dft", "energy_above_hull_meV_per_atom": 0, "magnetic_order": "none"}, "notes_on_the_results": {"notes": ["We haven't compared a gradient at Ac, W1 and W2 with measurement, so the known error doesn't cover it.", "Where the asymmetry is near 1, Vzz's sign and axis say little.", "The remaining notes are on the crystal's structure and ground state.", "Learned potentials relaxed some other structures of this formula and put them higher, and DFT didn't calculate them, so one may still be lower."]}, "run_times": {"this_property": ["r²SCAN single point with electric field gradients (24 atoms, 120 k-points): 16 s on 16 vCPUs (Intel Xeon)."]}}